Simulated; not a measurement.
{"formula": "Sc3FeSi3", "space_group": "C2/m", "property": "surface energy and work function", "of": {"face": "(0 0 1)", "terminations": ["Sc, with Si at 0.14 Å beneath it as cut", "ScSi, with ScSi at 1.86 Å beneath it as cut"]}, "method": {"name": "r²SCAN on a slab", "program": "dft", "known_error": "In our r²SCAN tests on four faces of Fe and Ni, work functions were 0.25 to 1.0 eV too low, and Fe's mean surface energy matched measurement; other magnets' are untested."}, "notes": ["The slab was started in the crystal's magnetic order, and no other was tried at the face.", "The surface stress is rough: in our test on one face of a metal, it went from 0.8 to 1.9 N/m with the mesh and the thickness.", "The moments are sizes, for each element's outermost atoms, however deep those lie. Each is within a sphere whose radius is about 0.4 of its atom's shortest bond, so a change in that bond at the face changes the value by that alone.", "The cut breaks 25.4 Sc–Sc (3.27 to 3.68 Å), 20.3 Sc–Si (2.76 to 2.85 Å) and 5.1 Si–Si (2.44 Å) bonds per nm², for the two new faces together.", "The slab's two sides differ, so its energy and stress are their means, and any pair of numbers is in the order of the terminations.", "The slab is bare and stoichiometric. A learned potential (PET-OMat) chose its cut and starting positions, from which r²SCAN relaxed it, with its middle held. A reconstruction may have been missed, and no other thickness was tried.", "The remaining notes are on the crystal's structure and ground state.", "r²SCAN puts the magnetic metals Cr, Fe and Co too low in energy beside many of their compounds, so one that has been made can seem unstable, most of all where that element is among its competing phases.", "r²SCAN can give a metal moments that are too large, or that the real one lacks, and can choose the wrong order."], "structure": {"cell": {"a": 9.893, "b": 3.977, "c": 12.861, "beta": 110.77}, "sites": [["Sc", "4i", 0.0251, 0, 0.3778], ["Sc", "4i", 0.1002, 0, 0.9204], ["Sc", "4i", 0.2457, 0, 0.2265], ["Fe", "4i", 0.2562, 0, 0.5879], ["Si", "4i", 0.365, 0, 0.4549], ["Si", "4i", 0.382, 0, 0.9251], ["Si", "4i", 0.4536, 0, 0.7618]], "relaxed_in": "r²SCAN", "starting_structure": "a calculated one from the Open Quantum Materials Database", "slab": {"atoms": 28, "thickness_A": 24.1, "surface_cell": {"a": 3.98, "b": 5.33, "gamma": 68.1}}}, "values": {"mean_surface_energy_J_per_m2": 1.52, "work_function_eV": [3.53, 3.52], "mean_tensile_surface_stress_averaged_over_directions_N_per_m": 1.7, "outer_atoms_move_out_from_slab_middle_A": [{"Sc": -0.04}, {"Si": 0.1, "Sc": -0.02}], "moment_within_spheres_of_topmost_atoms_μB": [{"Fe": 2.0}, {"Fe": 1.7}], "their_moment_within_spheres_in_the_crystal_μB": [{"Fe": 1.72}, {"Fe": 1.72}]}, "ground_state": {"method": "r²SCAN", "program": "dft", "energy_above_hull_meV_per_atom": 2, "magnetic_order": "antiferromagnetic"}, "notes_on_the_results": {"notes": ["Another cut of this face gives 1.49 J/m²."]}, "run_times": {"this_property": ["The learned potential PET-OMat, first guess at the structure, which DFT may not use (28 atoms): 14 s on 4 vCPUs (AMD EPYC).", "The learned potential PET-OMat, screening and relaxations of candidate slabs, 4 runs: from 55 s (at most 96 atoms, 1 face) to 5.1 min (at most 96 atoms, 9 faces) on 16 vCPUs (AMD EPYC), summing to 11 min.", "r²SCAN relaxation in a fixed cell, 4 runs (spin-polarised, cell with vacuum): from 1.8 min (28 atoms, 100 k-points, 5 steps) to 18 min (84 atoms, 20 k-points, 6 steps) on 16 vCPUs, summing to 26 min.", "r²SCAN single point, 7 runs (spin-polarised): from 71 s (28 atoms, 588 k-points) to 9.8 min (84 atoms, 42 k-points, cell with vacuum) on 16 vCPUs, summing to 24 min.", "Together these used 16 vCPU-hours.", "These runs were for 4 cuts of its faces together."]}}